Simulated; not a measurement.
{"property": "core-level binding energies and their shifts (XPS)", "surface": "Ru(0001), with a quarter layer of O in hcp hollows (2×2)", "species": "W(CO)6 (hexacarbonyltungsten), adsorbed whole. Its W is bonded to 3 Ru of the surface; 3 of its C are each bonded to 3 Ru of the surface; 3 of its O are each bonded to 1 Ru of the surface.", "structure_from": "r²SCAN+rVV10 in our DFT code relaxed it, after a search with a learned potential. It's the lowest structure found in which the adsorbate stays whole, but the search also met a lower product of a reaction. In that functional it lies at -3.01 eV from the clean slab and the free adsorbate.", "series": ["Core levels after adsorption of compounds of W on Ru(0001), with a quarter layer of O in hcp hollows (2×2), changing the ligands", "Core levels after adsorption of W(CO)6 on metals with adsorbed O, changing the metal, with its usual cover of O", "Core levels after adsorption of W(CO)6 on the metals, nitrides and oxides that meet in selective deposition, changing the surface", "Core levels after adsorption of W(CO)6 on Ru(0001), changing how the surface is ended"], "slab": "The slab was cut from the bulk crystal, with 4 atomic layers. The lowest 2 are held at the bulk's places. Here its cell has 64 Ru, 10 O, W and 6 C in all, on 1.01 nm², which makes 0.99 of the added species per nm².", "definition": "A binding energy is the energy that takes one electron out of that atom's core shell, with the other electrons relaxed and the nuclei held, as in the main line of an X-ray photoelectron spectrum (XPS). It counts from the Fermi level. For a shift from a gas, the clean face's work function is added. A shift is this line less the other, so that a positive one is a higher binding energy. Its initial-state part is the change in the depth of the shell's Kohn–Sham level without a hole, and its final-state part is the rest, which is negative where the hole is better screened. Satellites, multiplets and vibrations are left out.", "method": "Plane-wave PAW DFT in VASP 6.6.1, in r²SCAN, RPBE and PBEsol, all on that one structure, with a cutoff of 450 eV, real-space projectors, Gaussian smearing of 0.15 eV, a shifted 3×3 mesh, and the Coulomb kernel cut off across the vacuum. The PAW files are Ru, O, W_sv_GW and C. Each energy is the difference of two self-consistent total energies, with and without the hole (ΔSCF). The hole is spherical and has no spin, and the rest of the core is frozen. The runs have no spin. The electron goes to the Fermi level. Our own classical correction, for a charge and its mirror image with the calculated dipole, takes out the repulsion of the hole's periodic images. Charges are Bader's, from critic2, and count the hole's own. They're only a rough guide to a shift, since a hole makes its atom's basin swell, and the border between two atoms of one element moves easily. So a species' gain of Bader electrons overstates what the hole draws from the slab, most of all where its atom is bonded to the surface. A bond here is a distance within about 0.4 Å of the sum of two covalent radii.", "scale": "The calculation gives only differences, so each functional is made to match one measured line of each element, which no shift depends on: W 4f7/2 at 31.4 eV from the Fermi level in tungsten (as given by the X-Ray Data Booklet); O 1s at 539.9 eV in H2O gas (as given by Ozaki et al., 2016); C 1s at 290.84 eV in CH4 gas (as given by Wang and Chong, 2025); Ru 3d5/2 at 280 eV from the Fermi level in ruthenium (as given by the X-Ray Data Booklet).", "known_errors": "Our lab check was on faces of metals, clean and with atoms or small molecules. r²SCAN missed 19 measured shifts of the substrate's own top atoms by 0.07 eV on average, or 20% of their mean size (RPBE by 0.06 eV and PBEsol by 0.06 eV), and by 0.1 at most, and had the right sign in 15 of the 15 of 0.2 eV or more. It missed 34 binding energies by 0.20 eV on average, or 0.05% (RPBE by 0.26 eV and PBEsol by 0.27 eV), and by 0.7 at most. In a change of those from one species or surface to another it missed by 0.29 eV, or 23% of the changes' mean size. That met our own marks. It had no case like this one, with such a species on this sort of substrate, so these values' errors may be larger. A transition metal's own line in a compound is less sure: r²SCAN missed 6 measured shifts of Ti, Cr, Fe and Co between gases by 0.45 eV on average, or 18% (HSE06 by 0.30 eV). The scale of W is set in a metallic crystal, and carries over to other materials less well. On such scales r²SCAN's binding energies of gases were off from measurements by -0.1 to +0.1 eV for Sn, -1.2 to -0.3 eV for Ti, -1.1 to -0.3 eV for Cr, +0.3 to +0.4 eV for Fe and +0.2 to +0.9 eV for Co (at most 0.3%), and no other element was tested. A distance between such a line and another element's has that error too, and shifts between like compounds should be surer. On the molecules by which we chose the PAW files, r²SCAN's shifts differed on average from those of all-electron PySCF, whose whole core relaxes, by 0.07 eV for W (1%; 4 molecules; 0.03 eV in the final-state part alone), 0.03 eV for O (2%; 8 molecules; 0.05 eV in the final-state part alone), 0.05 eV for C (1%; 10 molecules; 0.03 eV in the final-state part alone) and 0.34 eV for Ru (5%; 3 molecules; 0.07 eV in the final-state part alone). In tests on Al, Cu or Ru, a line moved by 0.02 eV on average and 0.07 at most with the holes twice as far apart, at the same coverage (6 holes, in PBEsol); by 0.01 eV on average and 0.02 at most with a finer k-mesh (6 holes, in PBEsol); by 0.04 eV on average and 0.14 at most with a cutoff of 600 eV and exact projectors (6 holes, in r²SCAN). At the top of a tall species the holes' distance moved one by 0.11 eV. No thicker slab of a metal was tested. No shift of a surface species from a free molecule was checked against measurements, and such a one also has the error of the face's vacuum level. The lines are for this coverage, and include the field of the species in the other cells. In three PBEsol tests outside metals, a quarter of the coverage moved a line by 0.14 to 0.37 eV, or 14 to 27% of the species' change to the vacuum level. A line also depends on its structure: bonds 0.02 Å shorter moved one molecule's Hf 4f by 0.22 eV.", "substrate": {"about": "Its own lines are of a hole in a supercell of 96 atoms of the bulk crystal, at the slab's calculated lattice. The scales' crystals have lattices of their own, so even a pure metal's line can differ a little from the one that sets its scale.", "binding_energy_eV": {"Ru 3d5/2": {"r²SCAN": 279.99, "RPBE": 280.0, "PBEsol": 279.99}}, "clean_face's_work_function_eV": {"r²SCAN": 5.21, "RPBE": 5.02, "PBEsol": 5.3}, "work_function_with_the_species_in_r²SCAN_eV": 4.98}, "lines": [{"line": "W 4f7/2", "atom": "W1", "which_is": "W in W(CO)6, bonded to 6 C, and to 3 Ru of the surface", "atoms_like_it_with_itself": 1, "bond_lengths_ang": {"C": [2.06, 2.06, 2.06, 2.09, 2.09, 2.09], "surface Ru": [2.82, 2.82, 2.82]}, "height_over_the_clean_face's_outermost_heavy_atom_ang": 1.4, "binding_energy_eV": {"r²SCAN": 31.35, "RPBE": 31.36, "PBEsol": 31.33}, "in_r²SCAN": {"bader_charge_without_and_with_the_hole_e": [1.58, 1.24], "species'_gain_of_bader_electrons_with_the_hole": 0.97, "correction_for_the_hole's_images_already_included_eV": -0.01}}, {"line": "O 1s", "atom": "O2", "which_is": "O in W(CO)6, bonded to C, and to Ru of the surface", "atoms_like_it_with_itself": 3, "bond_lengths_ang": {"C": [1.24], "surface Ru": [2.11]}, "height_over_the_clean_face's_outermost_heavy_atom_ang": 0.9, "binding_energy_eV": {"r²SCAN": 531.16, "RPBE": 531.17, "PBEsol": 531.31}, "in_r²SCAN": {"bader_charge_without_and_with_the_hole_e": [-1.11, -0.74], "species'_gain_of_bader_electrons_with_the_hole": 0.86, "correction_for_the_hole's_images_already_included_eV": 0.0}}, {"line": "C 1s", "atom": "C3", "which_is": "C in W(CO)6, bonded to O and W, and to 3 Ru of the surface", "atoms_like_it_with_itself": 3, "bond_lengths_ang": {"O": [1.24], "W": [2.09], "surface Ru": [2.17, 2.28, 2.28]}, "height_over_the_clean_face's_outermost_heavy_atom_ang": 0.5, "binding_energy_eV": {"r²SCAN": 285.36, "RPBE": 285.35, "PBEsol": 285.56}, "in_r²SCAN": {"bader_charge_without_and_with_the_hole_e": [0.37, -0.3], "species'_gain_of_bader_electrons_with_the_hole": 1.08, "correction_for_the_hole's_images_already_included_eV": 0.0}}, {"line": "O 1s", "atom": "O4", "which_is": "O in W(CO)6, bonded to C", "atoms_like_it_with_itself": 3, "bond_lengths_ang": {"C": [1.14]}, "height_over_the_clean_face's_outermost_heavy_atom_ang": 3.3, "binding_energy_eV": {"r²SCAN": 532.89, "RPBE": 532.8, "PBEsol": 532.88}, "in_r²SCAN": {"bader_charge_without_and_with_the_hole_e": [-1.1, -0.72], "species'_gain_of_bader_electrons_with_the_hole": 0.9, "correction_for_the_hole's_images_already_included_eV": -0.02}}, {"line": "C 1s", "atom": "C5", "which_is": "C in W(CO)6, bonded to O and W", "atoms_like_it_with_itself": 3, "bond_lengths_ang": {"O": [1.14], "W": [2.06]}, "height_over_the_clean_face's_outermost_heavy_atom_ang": 2.6, "binding_energy_eV": {"r²SCAN": 286.14, "RPBE": 285.94, "PBEsol": 286.16}, "in_r²SCAN": {"bader_charge_without_and_with_the_hole_e": [0.94, 0.26], "species'_gain_of_bader_electrons_with_the_hole": 0.96, "correction_for_the_hole's_images_already_included_eV": 0.0}}, {"line": "Ru 3d5/2", "atom": "Ru6", "which_is": "surface Ru bonded to O and 9 Ru, and to 2 C and W of the species", "atoms_like_it_with_itself": 3, "bond_lengths_ang": {"O": [2.04], "Ru": "2.69 to 2.81", "species C": [2.28, 2.28], "species W": [2.82]}, "height_over_the_clean_face's_outermost_heavy_atom_ang": -0.9, "binding_energy_eV": {"r²SCAN": 280.16, "RPBE": 280.17, "PBEsol": 280.17}, "shifts": [{"from": "the substrate's own line", "eV": {"r²SCAN": 0.17, "RPBE": 0.17, "PBEsol": 0.18}, "initial-state_part_in_r²SCAN_eV": 0.21, "final-state_part_in_r²SCAN_eV": -0.04}], "in_r²SCAN": {"bader_charge_without_and_with_the_hole_e": [0.33, 0.01], "correction_for_the_hole's_images_already_included_eV": 0.0}}, {"line": "Ru 3d5/2", "atom": "Ru7", "which_is": "surface Ru bonded to 9 Ru, and to O and C of the species", "atoms_like_it_with_itself": 3, "bond_lengths_ang": {"Ru": "2.55 to 2.75", "species O": [2.11], "species C": [2.17]}, "height_over_the_clean_face's_outermost_heavy_atom_ang": -1.2, "binding_energy_eV": {"r²SCAN": 279.86, "RPBE": 279.87, "PBEsol": 279.88}, "shifts": [{"from": "the substrate's own line", "eV": {"r²SCAN": -0.14, "RPBE": -0.12, "PBEsol": -0.12}, "initial-state_part_in_r²SCAN_eV": -0.14, "final-state_part_in_r²SCAN_eV": 0.0}], "in_r²SCAN": {"bader_charge_without_and_with_the_hole_e": [0.2, -0.12], "correction_for_the_hole's_images_already_included_eV": 0.0}}], "agreement_of_the_functionals": {"shifts_whose_sign_they_agree_on": 2, "shifts_whose_sign_they_disagree_on": 0, "their_mean_span": "0.02 eV, or 10% of the shifts' mean size"}, "clean_face's_top_atoms'_binding_energies_in_r²SCAN_eV": ["O bonded to 3 Ru, 0.0 Å deep: 530.12", "Ru bonded to O and 9 Ru, 1.1 Å deep: 280.10", "Ru bonded to 9 Ru, 1.2 Å deep: 279.49", "Ru bonded to 12 Ru, 3.2 Å deep: 280.20"], "structure": {"about": "In Å, with z along the outward normal. The atoms with lines are numbered, and the rest of the species and the slab's nearest atoms follow.", "cell_ang": [[10.788, 0.0, 0.0], [-5.394, 9.343, 0.0], [0.0, 0.0, 21.0]], "atoms": ["W1 0.00 0.00 0.00", "O2 2.67 -1.54 -0.54", "C3 1.64 -0.95 -0.89", "O4 2.21 1.30 1.92", "C5 -1.44 0.82 1.23", "Ru6 1.35 0.78 -2.35", "Ru7 0.00 3.16 -2.65", "C 0.01 -1.65 1.24", "O 0.02 -2.56 1.93", "O -2.24 1.27 1.91", "C -1.63 -0.95 -0.88", "O -2.67 -1.55 -0.54", "C 1.43 0.84 1.24", "C 0.00 1.89 -0.89", "O 0.00 3.08 -0.54", "O 2.89 1.67 -1.36", "Ru 2.73 -1.58 -2.65", "Ru -2.74 -1.58 -2.65", "Ru 0.00 -1.56 -2.35", "Ru -1.35 0.78 -2.35", "Ru -1.38 3.91 -4.67", "Ru 1.37 3.90 -4.66", "Ru 0.01 1.50 -4.62", "Ru -1.43 5.40 -2.59", "Ru 1.43 5.40 -2.58", "Ru -2.72 3.21 -2.58", "Ru 2.72 3.21 -2.58", "Ru 1.29 -0.75 -4.63", "Ru 2.69 1.55 -4.69", "Ru 4.14 0.75 -2.58", "O -5.39 6.00 -1.36", "O 7.90 1.67 -1.36", "O 0.00 6.22 -1.46", "Ru -3.97 5.38 -2.58", "Ru 5.39 -1.47 -2.59", "Ru 3.97 5.38 -2.58", "Ru 6.65 0.75 -2.58"]}, "run_times": ["the ground state of a slab in VASP, in PBEsol and then RPBE and then r²SCAN (81 atoms): 1,540 s on 16 vCPUs (AMD EPYC).", "a core hole of a slab in VASP, in PBEsol and then RPBE and then r²SCAN, 7 runs (81 atoms): 1,376 to 3,055 s each on 16 vCPUs (AMD EPYC, Intel Xeon)."]}